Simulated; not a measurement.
{"series": "Capture at the (0/-1) level of defects on a site of Y in bixbyite Y₂O₃", "what_changes": "the atom that is put in", "about": "These values are gathered from the members' own records, and the series may have further members that aren't given here. A pair of members is compared in the methods that have both. The methods disagree on it if two put it in opposite orders, each by more than any stated margin, and it's otherwise too close to tell if one is within that margin. Signs are counted likewise. A percentage is null where the mean size is within the margin. Agreement between methods doesn't show that they're right.", "quantities": [{"quantity": "the level above the valence band, in eV", "methods_and_checks": ["DFT, in supercells of 120 to 224 sites, with the screened hybrid HSE06, r²SCAN with 1/ε∞ of exact exchange (DD-r²SCAN), the middle-range hybrid HISS and plain r²SCAN. Each has its own band edges and its own curves, along the line between the two charges' minima. A small v is a vacancy. HSE06's levels passed their lab check, missing 55 measured ones, mostly in Si, Ge and GaN, by 0.13 eV on average (10% of the gap), while HISS's and r²SCAN's failed it. HSE06's differences within a host missed by 0.14 eV, nearly their own mean size, its only three in oxides were about 0.4 eV too shallow, and no gate oxide or silicon nitride was checked."], "members": [{"member": "v_Y", "note": "It lies on site 2 of Y's 2 kinds (6 O at a mean 2.28 Å in the crystal). -1 is never the stable charge.", "DD-r²SCAN": 2.71, "HISS": 2.55, "r²SCAN": 1.22}, {"member": "Al_Y", "note": "It lies on site 2 of Y's 2 kinds (6 O at a mean 2.28 Å in the crystal).", "HSE06": 5.31, "DD-r²SCAN": 6.03, "HISS": 6.01, "r²SCAN": 4.51}, {"member": "Ca_Y", "note": "It lies on site 1 of Y's 2 kinds (6 O at a mean 2.28 Å in the crystal). Its own record has further notes. The search for starts, in HSE06 or r²SCAN, met a state well under its own lowest Ca_Y(0), at this charge or another, in which the host had rearranged further or another defect had formed. That state wasn't taken as a start.", "DD-r²SCAN": 1.35, "HISS": 1.14}, {"member": "Sc_Y", "note": "It lies on site 1 of Y's 2 kinds (6 O at a mean 2.28 Å in the crystal). Its own record has further notes.", "HSE06": 5.42, "DD-r²SCAN": 6.16, "HISS": 6.13, "r²SCAN": 4.63}, {"member": "Ti_Y", "note": "It lies on site 1 of Y's 2 kinds (6 O at a mean 2.28 Å in the crystal). Its own record has further notes.", "HSE06": 5.24, "DD-r²SCAN": 5.86, "HISS": 5.75, "r²SCAN": 4.54}, {"member": "V_Y", "note": "It lies on site 1 of Y's 2 kinds (6 O at a mean 2.28 Å in the crystal).", "HSE06": 4.08, "DD-r²SCAN": 4.64, "HISS": 4.53, "r²SCAN": 3.45}, {"member": "Mn_Y", "note": "It lies on site 1 of Y's 2 kinds (6 O at a mean 2.28 Å in the crystal). Its own record has further notes.", "HSE06": 2.7, "DD-r²SCAN": 3.19, "HISS": 3.04, "r²SCAN": 2.39}, {"member": "Fe_Y", "note": "It lies on site 1 of Y's 2 kinds (6 O at a mean 2.28 Å in the crystal).", "HSE06": 3.29, "DD-r²SCAN": 4.13, "HISS": 3.58, "r²SCAN": 2.94}, {"member": "Co_Y", "note": "It lies on site 1 of Y's 2 kinds (6 O at a mean 2.28 Å in the crystal). Its own record has further notes.", "HSE06": 2.07, "DD-r²SCAN": 2.68, "HISS": 2.32}, {"member": "Ni_Y", "note": "It lies on site 1 of Y's 2 kinds (6 O at a mean 2.28 Å in the crystal).", "HSE06": 1.33, "DD-r²SCAN": 1.68, "r²SCAN": 1.17}, {"member": "Zn_Y", "note": "It lies on site 2 of Y's 2 kinds (6 O at a mean 2.28 Å in the crystal). Its own record has further notes.", "HSE06": 1.07, "DD-r²SCAN": 1.85, "HISS": 1.65, "r²SCAN": 0.44}, {"member": "Ge_Y", "note": "It lies on site 1 of Y's 2 kinds (6 O at a mean 2.28 Å in the crystal). 0 is never the stable charge. Its own record has further notes.", "HSE06": 3.06, "DD-r²SCAN": 3.9, "HISS": 3.72, "r²SCAN": 2.4}, {"member": "Sn_Y", "note": "It lies on site 1 of Y's 2 kinds (6 O at a mean 2.28 Å in the crystal). 0 is never the stable charge.", "HSE06": 3.52, "DD-r²SCAN": 4.34, "HISS": 4.19, "r²SCAN": 2.87}, {"member": "Bi_Y", "note": "It lies on site 1 of Y's 2 kinds (6 O at a mean 2.28 Å in the crystal). -1 is never the stable charge.", "HSE06": 4.77, "DD-r²SCAN": 5.43, "HISS": 5.4, "r²SCAN": 4.01}]}, {"quantity": "the mean of the two charges' relaxation energies, in eV", "methods_and_checks": ["DFT, in supercells of 120 to 224 sites, with the screened hybrid HSE06, r²SCAN with 1/ε∞ of exact exchange (DD-r²SCAN), the middle-range hybrid HISS and plain r²SCAN. Each has its own band edges and its own curves, along the line between the two charges' minima. A small v is a vacancy. These missed their lab check: 20 in HSE06, mostly in GaN, were too large by 0.17 eV on average (53% of their mean), as an offset and not a factor, though changes within a host were good to 28%."], "members": [{"member": "v_Y", "note": "It lies on site 2 of Y's 2 kinds (6 O at a mean 2.28 Å in the crystal). -1 is never the stable charge.", "HSE06": 1.55, "DD-r²SCAN": 1.65, "HISS": 1.69, "r²SCAN": 1.23}, {"member": "Al_Y", "note": "It lies on site 2 of Y's 2 kinds (6 O at a mean 2.28 Å in the crystal). HSE06's, DD-r²SCAN's, HISS's and r²SCAN's rest on an extended curve.", "HSE06": 1.15, "HISS": 1.26, "r²SCAN": 1.14}, {"member": "Ca_Y", "note": "It lies on site 1 of Y's 2 kinds (6 O at a mean 2.28 Å in the crystal). Its own record has further notes. HSE06's, DD-r²SCAN's, HISS's and r²SCAN's rest on an extended curve.", "HSE06": 1.13, "DD-r²SCAN": 1.31, "HISS": 1.38, "r²SCAN": 0.31}, {"member": "Sc_Y", "note": "It lies on site 1 of Y's 2 kinds (6 O at a mean 2.28 Å in the crystal). Its own record has further notes. HSE06's, DD-r²SCAN's, HISS's and r²SCAN's rest on an extended curve.", "HSE06": 1.28, "DD-r²SCAN": 1.31, "HISS": 1.38, "r²SCAN": 1.16}, {"member": "Ti_Y", "note": "It lies on site 1 of Y's 2 kinds (6 O at a mean 2.28 Å in the crystal). Its own record has further notes. HSE06's and r²SCAN's rest on an extended curve.", "HSE06": 1.21, "DD-r²SCAN": 1.32, "HISS": 1.37}, {"member": "V_Y", "note": "It lies on site 1 of Y's 2 kinds (6 O at a mean 2.28 Å in the crystal).", "HSE06": 1.28, "DD-r²SCAN": 1.36, "HISS": 1.41, "r²SCAN": 1.15}, {"member": "Mn_Y", "note": "It lies on site 1 of Y's 2 kinds (6 O at a mean 2.28 Å in the crystal). Its own record has further notes.", "HSE06": 1.75, "HISS": 1.92, "r²SCAN": 1.53}, {"member": "Fe_Y", "note": "It lies on site 1 of Y's 2 kinds (6 O at a mean 2.28 Å in the crystal).", "HSE06": 1.23, "DD-r²SCAN": 1.32, "HISS": 1.35, "r²SCAN": 1.07}, {"member": "Co_Y", "note": "It lies on site 1 of Y's 2 kinds (6 O at a mean 2.28 Å in the crystal). Its own record has further notes.", "HSE06": 1.17, "HISS": 1.29, "r²SCAN": 0.99}, {"member": "Ni_Y", "note": "It lies on site 1 of Y's 2 kinds (6 O at a mean 2.28 Å in the crystal). HSE06's rests on an extended curve.", "HSE06": 1.29, "DD-r²SCAN": 1.2, "HISS": 1.41, "r²SCAN": 1.14}, {"member": "Zn_Y", "note": "It lies on site 2 of Y's 2 kinds (6 O at a mean 2.28 Å in the crystal). Its own record has further notes. r²SCAN's rests on an extended curve.", "HSE06": 1.11, "DD-r²SCAN": 1.28, "HISS": 1.33, "r²SCAN": 0.77}, {"member": "Ge_Y", "note": "It lies on site 1 of Y's 2 kinds (6 O at a mean 2.28 Å in the crystal). 0 is never the stable charge. Its own record has further notes.", "HSE06": 1.51, "DD-r²SCAN": 1.62, "HISS": 1.68, "r²SCAN": 1.37}, {"member": "Sn_Y", "note": "It lies on site 1 of Y's 2 kinds (6 O at a mean 2.28 Å in the crystal). 0 is never the stable charge.", "HSE06": 1.38, "DD-r²SCAN": 1.47, "HISS": 1.52, "r²SCAN": 1.3}, {"member": "Bi_Y", "note": "It lies on site 1 of Y's 2 kinds (6 O at a mean 2.28 Å in the crystal). -1 is never the stable charge.", "HSE06": 1.22, "DD-r²SCAN": 1.31, "HISS": 1.32, "r²SCAN": 1.15}]}, {"quantity": "the classical barrier to capturing an electron, in eV, where the level is in the gap and the curves give one under 2.5", "methods_and_checks": ["DFT, in supercells of 120 to 224 sites, with the screened hybrid HSE06, r²SCAN with 1/ε∞ of exact exchange (DD-r²SCAN), the middle-range hybrid HISS and plain r²SCAN. Each has its own band edges and its own curves, along the line between the two charges' minima. A small v is a vacancy. These missed their lab check: half of 16 in HSE06 were 0.12 to 2.3 eV where the measured activation energy is under 0.09, so a high one doesn't show that the real capture is slow."], "members": [{"member": "v_Y", "note": "It lies on site 2 of Y's 2 kinds (6 O at a mean 2.28 Å in the crystal). -1 is never the stable charge."}, {"member": "Al_Y", "note": "It lies on site 2 of Y's 2 kinds (6 O at a mean 2.28 Å in the crystal). DD-r²SCAN's and r²SCAN's rest on an extended curve.", "DD-r²SCAN": 0.04}, {"member": "Ca_Y", "note": "It lies on site 1 of Y's 2 kinds (6 O at a mean 2.28 Å in the crystal). Its own record has further notes. HSE06's is over 2.5."}, {"member": "Sc_Y", "note": "It lies on site 1 of Y's 2 kinds (6 O at a mean 2.28 Å in the crystal). Its own record has further notes. HSE06's, DD-r²SCAN's, HISS's and r²SCAN's rest on an extended curve.", "DD-r²SCAN": 0.08}, {"member": "Ti_Y", "note": "It lies on site 1 of Y's 2 kinds (6 O at a mean 2.28 Å in the crystal). Its own record has further notes. r²SCAN's rests on an extended curve.", "DD-r²SCAN": 0.02, "HISS": 0.09}, {"member": "V_Y", "note": "It lies on site 1 of Y's 2 kinds (6 O at a mean 2.28 Å in the crystal). r²SCAN's rests on an extended curve.", "HSE06": 0.02, "HISS": 0.05, "r²SCAN": 0.0}, {"member": "Mn_Y", "note": "It lies on site 1 of Y's 2 kinds (6 O at a mean 2.28 Å in the crystal). Its own record has further notes."}, {"member": "Fe_Y", "note": "It lies on site 1 of Y's 2 kinds (6 O at a mean 2.28 Å in the crystal)."}, {"member": "Co_Y", "note": "It lies on site 1 of Y's 2 kinds (6 O at a mean 2.28 Å in the crystal). Its own record has further notes."}, {"member": "Ni_Y", "note": "It lies on site 1 of Y's 2 kinds (6 O at a mean 2.28 Å in the crystal)."}, {"member": "Zn_Y", "note": "It lies on site 2 of Y's 2 kinds (6 O at a mean 2.28 Å in the crystal). Its own record has further notes."}, {"member": "Ge_Y", "note": "It lies on site 1 of Y's 2 kinds (6 O at a mean 2.28 Å in the crystal). 0 is never the stable charge. Its own record has further notes."}, {"member": "Sn_Y", "note": "It lies on site 1 of Y's 2 kinds (6 O at a mean 2.28 Å in the crystal). 0 is never the stable charge. DD-r²SCAN's rests on an extended curve.", "r²SCAN": 0.08}, {"member": "Bi_Y", "note": "It lies on site 1 of Y's 2 kinds (6 O at a mean 2.28 Å in the crystal). -1 is never the stable charge.", "HSE06": 0.01, "DD-r²SCAN": 0.01, "HISS": 0.01, "r²SCAN": 0.05}]}, {"quantity": "the classical barrier to capturing a hole, in eV, where the level is in the gap and the curves give one under 2.5", "methods_and_checks": ["DFT, in supercells of 120 to 224 sites, with the screened hybrid HSE06, r²SCAN with 1/ε∞ of exact exchange (DD-r²SCAN), the middle-range hybrid HISS and plain r²SCAN. Each has its own band edges and its own curves, along the line between the two charges' minima. A small v is a vacancy. These missed their lab check: half of 16 in HSE06 were 0.12 to 2.3 eV where the measured activation energy is under 0.09, so a high one doesn't show that the real capture is slow."], "members": [{"member": "v_Y", "note": "It lies on site 2 of Y's 2 kinds (6 O at a mean 2.28 Å in the crystal). -1 is never the stable charge. HSE06's, DD-r²SCAN's, HISS's and r²SCAN's rest on an extended curve.", "HSE06": 0.07, "r²SCAN": 0.02}, {"member": "Al_Y", "note": "It lies on site 2 of Y's 2 kinds (6 O at a mean 2.28 Å in the crystal). HSE06's is over 2.5."}, {"member": "Ca_Y", "note": "It lies on site 1 of Y's 2 kinds (6 O at a mean 2.28 Å in the crystal). Its own record has further notes. HSE06's, DD-r²SCAN's, HISS's and r²SCAN's rest on an extended curve.", "HSE06": 0.04, "DD-r²SCAN": 0.01, "HISS": 0.01, "r²SCAN": 0.02}, {"member": "Sc_Y", "note": "It lies on site 1 of Y's 2 kinds (6 O at a mean 2.28 Å in the crystal). Its own record has further notes. HSE06's is over 2.5."}, {"member": "Ti_Y", "note": "It lies on site 1 of Y's 2 kinds (6 O at a mean 2.28 Å in the crystal). Its own record has further notes. HSE06's is over 2.5."}, {"member": "V_Y", "note": "It lies on site 1 of Y's 2 kinds (6 O at a mean 2.28 Å in the crystal). r²SCAN's rests on an extended curve."}, {"member": "Mn_Y", "note": "It lies on site 1 of Y's 2 kinds (6 O at a mean 2.28 Å in the crystal). Its own record has further notes. HSE06's and r²SCAN's rest on an extended curve."}, {"member": "Fe_Y", "note": "It lies on site 1 of Y's 2 kinds (6 O at a mean 2.28 Å in the crystal)."}, {"member": "Co_Y", "note": "It lies on site 1 of Y's 2 kinds (6 O at a mean 2.28 Å in the crystal). Its own record has further notes. HSE06's, HISS's and r²SCAN's rest on an extended curve."}, {"member": "Ni_Y", "note": "It lies on site 1 of Y's 2 kinds (6 O at a mean 2.28 Å in the crystal). HSE06's, DD-r²SCAN's, HISS's and r²SCAN's rest on an extended curve.", "HSE06": 0.01, "HISS": 0.06, "r²SCAN": 0.0}, {"member": "Zn_Y", "note": "It lies on site 2 of Y's 2 kinds (6 O at a mean 2.28 Å in the crystal). Its own record has further notes. HSE06's, DD-r²SCAN's, HISS's and r²SCAN's rest on an extended curve.", "HSE06": 0.0, "HISS": 0.03, "r²SCAN": 0.02}, {"member": "Ge_Y", "note": "It lies on site 1 of Y's 2 kinds (6 O at a mean 2.28 Å in the crystal). 0 is never the stable charge. Its own record has further notes. HSE06's is not found, as the level stops moving."}, {"member": "Sn_Y", "note": "It lies on site 1 of Y's 2 kinds (6 O at a mean 2.28 Å in the crystal). 0 is never the stable charge."}, {"member": "Bi_Y", "note": "It lies on site 1 of Y's 2 kinds (6 O at a mean 2.28 Å in the crystal). -1 is never the stable charge. HSE06's is over 2.5."}]}]}